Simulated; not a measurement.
{"formula": "RbAgH2Cl4", "space_group": "I222", "property": "relaxed structure and formation energy", "method": {"name": "r²SCAN+rVV10", "program": "dft"}, "notes": ["A learned potential took the relaxation's first steps, and DFT finished it. No distortion of lower symmetry was looked for, except any that an order of spins or orbitals brings, so the crystal may be unstable against one.", "The hull is built from a list of measured and predicted phases of these elements, in the same method. Most of those were relaxed by a learned potential and then loosely by DFT, which in a few left the potential's cell as it was.", "In our tests the cohesive energies of 22 transition metals missed by 0.4 eV per atom on average, and a compound carries its elements' errors in proportion.", "The formation energy leaves out zero-point energy, which matters with so much hydrogen.", "The formation energy is relative to bcc Rb, fcc Ag, H₂ molecules and Cl₂ molecules.", "Our list of phases has no other structure of this formula, so none was compared.", "r²SCAN+rVV10 puts Cu's and Ag's filled d levels too high, so such a compound's gap is typically 1 to 2 eV too narrow, and can close."], "values": {"formation_energy_eV_per_atom": -1.05, "energy_above_hull_meV_per_atom": 32, "cohesive_energy_eV_per_atom": 2.79, "band_gap_eV": 3.69, "gap_is_direct": false, "least_direct_gap_eV": 4.01, "density_g_per_cm3": 3.07, "volume_Å3_per_atom": 22.81, "magnetic_order": "none", "dimensions_of_bonding": 3, "is_polar": false, "nearest_neighbours_Å": {"H–Cl": 1.56, "Ag–Cl": 2.62, "Rb–Cl": 3.28}, "neighbours": {"Rb": "8 Cl (4 at 3.28 and 4 at 3.33 Å)", "Ag": "4 Cl at 2.62 Å [AgCl₄, with angles of 91, 107 and 133°]", "H": "2 Cl at 1.56 Å (176° apart)", "Cl": "1 H at 1.56 Å, 1 Ag at 2.62 Å and 2 Rb at 3.28 and 3.33 Å"}, "lowest_mixture_of_other_formulas": [{"formula": "RbH2Cl3", "space_group": "C2/c", "share_of_atoms": 0.75, "formation_energy_eV_per_atom": -1.218, "structure_is_by_analogy": true}, {"formula": "AgCl", "space_group": "Fm-3m", "share_of_atoms": 0.25, "formation_energy_eV_per_atom": -0.673, "structure_is_from": "the Materials Project"}], "energy_above_that_mixture_meV_per_atom": 32}, "structure": {"cell": {"a": 5.975, "b": 7.482, "c": 8.161}, "sites": [["Rb", "2a", 0, 0, 0], ["Ag", "2c", 0, 0, 0.5], ["H", "4j", 0, 0.5, 0.184], ["Cl", "8k", 0.1941, 0.3611, 0.8093]], "relaxed_in": "r²SCAN+rVV10", "before_relaxation": {"source": "a calculated one from the Alexandria database", "space_group": "I222", "cell": {"a": 6.008, "b": 7.844, "c": 8.581}, "sites": [["Rb", "2a", 0, 0, 0], ["Ag", "2c", 0, 0, 0.5], ["H", "4j", 0, 0.5, 0.1824], ["Cl", "8k", 0.1966, 0.3692, 0.8115]]}}, "notes_on_the_results": {"notes": ["No moments survive from a start with parallel spins.", "The band gap is indirect, from the zone-boundary point k = (0, 0, 1) to Γ. The least direct gap lies at Γ. Here k is in the reciprocal axes of the conventional cell."], "on_the_method": {"known_error": "On compounds with a large volume per atom in our tests, it missed measured formation enthalpies by 0.06 eV per atom and volumes by 1.7% on average. Its competing phases and elements may have used any of our builds. Put on one zero, their energies agreed within 0.13 meV per atom in nine of ten, but about one magnetic run in fifty ended in another state."}}, "run_times": {"relaxation_and_ground_state": ["The learned potential PET-MAD, first guess at the structure, which DFT may not use (8 atoms): 12 s on 4 vCPUs (Intel Xeon).", "r²SCAN+rVV10 single point, 2 runs (8 atoms): 13 s (256 k-points) and 24 s (45 k-points, spin-polarised) on 4 vCPUs (Intel Xeon).", "r²SCAN+rVV10 relaxation (8 atoms, 45 k-points, 6 steps): 14 s on 4 vCPUs (Intel Xeon).", "r²SCAN+rVV10 single point with band energies, 2 runs (8 atoms, 45 k-points): 7 s (bands at 8 k-points) and 12 s (bands at 75 k-points) on 4 vCPUs (Intel Xeon).", "Together these used 5.5 vCPU-minutes."]}}